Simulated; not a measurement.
{"formula": "C16H17NO", "space_group": "P2_1", "property": "band gap", "method": {"name": "HSE06, without phonons or spin–orbit coupling, but for the values that name the coupling", "program": "dft", "known_error": "In our tests on crystals of molecules or rare-gas atoms, HSE06's gap was 2 to 4.6 eV narrower than our G₀W₀'s and 3.8 narrower than one measured band gap, though 0.3 above one edge of absorption."}, "notes": ["Coordinates of k are in the reciprocal axes of the conventional cell."], "values": {"band_gap_eV": 5.01, "gap_type": "direct", "valence_top_at": "Γ", "conduction_bottom_at": "Γ", "least_direct_gap_eV": 5.01, "band_gap_with_spin_orbit_eV": 5.01}, "structure": {"cell": {"a": 7.674, "b": 10.094, "c": 8.378, "beta": 111.82}, "sites": [["C", "2a", -0.0132, 0, 0.259], ["C", "2a", 0.0837, 0.7321, 0.7464], ["C", "2a", 0.0901, 0.2545, 0.3822], ["C", "2a", 0.1371, 0.6043, 0.8077], ["C", "2a", 0.163, 0.0231, 0.3864], ["C", "2a", 0.2054, 0.6127, 0.4245], ["C", "2a", 0.2162, 0.1507, 0.4504], ["C", "2a", 0.2516, 0.1398, 0.9745], ["C", "2a", 0.2493, 0.6022, 0.2603], ["C", "2a", 0.2729, 0.1209, 0.8184], ["C", "2a", 0.3356, 0.2484, 0.0769], ["C", "2a", 0.379, 0.2086, 0.762], ["C", "2a", 0.4057, 0.184, 0.5926], ["C", "2a", 0.4409, 0.3359, 0.0214], ["C", "2a", 0.4533, 0.5703, 0.3789], ["C", "2a", 0.4638, 0.3162, 0.8661], ["H", "2a", 0.0531, 0.3999, 0.7879], ["H", "2a", 0.085, 0.5585, 0.43], ["H", "2a", 0.1289, 0.354, 0.4315], ["H", "2a", 0.18, 0.8138, 0.7982], ["H", "2a", 0.1679, 0.0712, 1.0159], ["H", "2a", 0.1808, 0.5188, 0.1778], ["H", "2a", 0.198, 0.7148, 0.4631], ["H", "2a", 0.2049, 0.0375, 0.7377], ["H", "2a", 0.2743, 0.5869, 0.9063], ["H", "2a", 0.2284, 0.6916, 0.1827], ["H", "2a", 0.2577, 0.9399, 0.4338], ["H", "2a", 0.318, 0.2651, 0.1979], ["H", "2a", 0.4249, 0.3797, 0.5478], ["H", "2a", 0.4655, 0.5996, 0.6331], ["H", "2a", 0.4533, 0.8853, 0.175], ["H", "2a", 0.5053, 0.4217, 0.0986], ["H", "2a", 0.5117, 0.4802, 0.3463], ["O", "2a", 0.4876, 0.2936, 0.5427], ["N", "2a", 0.3888, 0.5488, 0.5249]], "relaxed_in": "r²SCAN+rVV10", "starting_structure": "a measured one from the Crystallography Open Database"}, "ground_state": {"method": "r²SCAN+rVV10", "program": "dft", "energy_above_hull_meV_per_atom": 181, "band_gap_eV": 4.01, "magnetic_order": "none"}, "notes_on_the_results": {"notes": ["The conduction bands are as low at the zone-boundary point k = (0.5, 0, −0.5), to within 0.01 eV.", "Spin–orbit coupling doesn't change the gap in r²SCAN on this structure, and so is taken not to change HSE06's.", "The remaining notes are on the crystal's structure and ground state.", "Its volume ends 8% smaller than in the measured structure from which it began. The calculation leaves out thermal and zero-point expansion."]}, "run_times": {"this_property": ["HSE06 single point with band energies (70 atoms, 8 k-points, bands at 5 k-points): 75 s on 16 vCPUs (Intel Xeon).", "r²SCAN single point, 2 runs (70 atoms): 18 s (20 k-points) and 44 s (72 k-points) on 16 vCPUs (Intel Xeon).", "r²SCAN single point with band energies, 2 runs (70 atoms, 20 k-points): 22 s (bands at 20 k-points) and 62 s (bands at 68 k-points) on 16 vCPUs (Intel Xeon).", "r²SCAN+SOC single point with band energies (70 atoms, 20 k-points, with a search for the band edges over many further k-points): 4.3 min on 16 vCPUs (Intel Xeon).", "Together these used 2.1 vCPU-hours.", "Of these, the runs added for a study of the band edges with spin–orbit coupling (methods run: r²SCAN, r²SCAN+SOC) used 1.8 vCPU-hours.", "A calculation may also rest on runs that weren't added for it."]}}